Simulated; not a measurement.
{"series": "The residual resistivity of W (bcc) with Si on sites of W", "what_changes": "their number", "about": "These values are gathered from the members' own records, and the series may have further members that aren't given here. A pair of members is compared in the methods that have both. The methods disagree on it if two put it in opposite orders, each by more than any stated margin, and it's otherwise too close to tell if one is within that margin. Signs are counted likewise. A percentage is null where the mean size is within the margin. Agreement between methods doesn't show that they're right.", "quantities": [{"quantity": "the residual resistivity, in µΩ·cm", "methods_and_checks": ["The Kubo–Greenwood formula on plane-wave DFT in VASP, with our own extrapolation from an added scattering rate η to none, in three random supercells of about 200 sites, with their atoms at rest after relaxations by a learned potential and then PBEsol. The cells' scatter leaves a value unsure by several per cent or more, in all the methods alike, so close members' order is unsure. We didn't calculate whether a crystal would hold so much disorder. We compared about 680 of our results with about 3 defects for each 100 sites, in PBEsol, with the dilute limit by another method and program, which they needn't match exactly. In hosts with ample carriers, about 530 defects with no spin gave a median of 0.99 times that limit, with four fifths between 0.78 and 1.22 times, and all between 0.3 and 2.5. Another 70 weak scatterers, whose limit is under 5 µΩ·cm, gave 0.8 to 2.3 times, and 34 that were run with spin 0.2 to 1.9. In semimetals and other hosts with few carriers, 46 gave 0.1 to 3.3 times. That leaves out the cases that we call unresolved and ten whose guests lay in another place, and no larger amount was compared. The functionals share these errors, so their spread is no bound on them. This method narrowly passed its lab check on crystals. r²SCAN (or PBEsol, for three with moments) was off by a factor of 1.32 on average, where our limit for passing is 1.35, against the measured residual resistivities of 21 crystals with 2 to 26% of vacancies or solutes. It gave 0.6 to 1.3 times the measured value, but 3.5 times for one nitride whose perfect crystal is unstable. It put in the right order all ten pairs that differ only in amount, and whose measured values differ by over 20%. None had interstitials or exchanged atoms, and none was of NiAl, TiN, Ru, Mo, Rh or Ir."], "members": [{"member": "3.0 for each 100 of all its sites", "note": "Spin–orbit coupling, which these values lack, raised the resistivity of a lone defect of their sort by 50% in our other runs.", "r²SCAN": 26.3, "PBEsol": 22.6, "LDA": 21.7}, {"member": "6.0 for each 100 of all its sites", "note": "Spin–orbit coupling, which these values lack, raised the resistivity of a lone defect of their sort by 50% in our other runs.", "r²SCAN": 69.9, "PBEsol": 60.5, "LDA": 55.4}, {"member": "12.0 for each 100 of all its sites", "note": "Spin–orbit coupling, which these values lack, raised the resistivity of a lone defect of their sort by 50% in our other runs.", "r²SCAN": 122.0, "PBEsol": 117.0, "LDA": 114.0}], "agreement": {"margin": 2.0, "all methods": {"on_each_member's_sign": {"agree": 3, "disagree": 0}, "on_each_pair's_order": {"agree": 3, "disagree": 0}}, "PBEsol against r²SCAN": {"on_each_member's_sign": {"agree": 3, "disagree": 0}, "on_each_pair's_order": {"agree": 3, "disagree": 0}, "mean_difference": -6.03, "mean_absolute_difference_as_percent_of_the_mean_size": 8.3, "mean_absolute_difference_in_changes_between_members_as_percent_of_their_mean_size": 6.0}, "LDA against r²SCAN": {"on_each_member's_sign": {"agree": 3, "disagree": 0}, "on_each_pair's_order": {"agree": 3, "disagree": 0}, "mean_difference": -9.03, "mean_absolute_difference_as_percent_of_the_mean_size": 12.4, "mean_absolute_difference_in_changes_between_members_as_percent_of_their_mean_size": 10.3}}}]}